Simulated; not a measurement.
{"formula": "CdZn4Se5", "space_group": "R3m", "property": "large polarons", "method": {"name": "r²SCAN, by Fröhlich's model and Feynman's solution of it, from the band masses, the Born charges and the vibrations at Γ", "program": "dft", "known_error": "In our tests on six simple semiconductors and halides, the electrons' coupling lay within 20% of the value that follows from measurements in five (listed by Devreese, arXiv:cond-mat/0004497) and was half of it in CuCl (whose measured phonon we took from memory), and holes, edges of d or f bands and compounds of Pb, Bi or Po weren't tested."}, "notes": ["Spin–orbit coupling is left out. Where an edge is made of the levels of Se, other than s levels, it can change that carrier's mass severalfold, and the other values change with the mass.", "Masses are in electron masses, at the polar phonons' energy from each band edge, and α is the Fröhlich coupling. The model leaves out short-range forces, which can trap a carrier whatever its α.", "The remaining notes are on the crystal's structure and ground state.", "The gap in r²SCAN is typically 20 to 30% too narrow, by our tests."], "caution": "Some of these results are doubtful; see the notes after them.", "structure": {"cell": {"a": 4.061, "c": 50.14}, "sites": [["Cd", "3a", 0, 0, 0], ["Zn", "3a", 0, 0, 0.1979], ["Zn", "3a", 0, 0, 0.4018], ["Zn", "3a", 0, 0, 0.5958], ["Zn", "3a", 0, 0, 0.7998], ["Se", "3a", 0, 0, 0.0526], ["Se", "3a", 0, 0, 0.2468], ["Se", "3a", 0, 0, 0.4507], ["Se", "3a", 0, 0, 0.6445], ["Se", "3a", 0, 0, 0.8487]], "relaxed_in": "r²SCAN", "starting_structure": "a calculated one from the Alexandria database"}, "values": {"electron_frohlich_coupling": 0.386, "electron_polaron_binding_meV": 11, "electron_polaron_mass_m_e": 0.13, "hole_frohlich_coupling": 1.12, "hole_polaron_binding_meV": 33, "hole_polaron_mass_m_e": 1.4, "mean_longitudinal_polar_phonon_meV": 29}, "ground_state": {"method": "r²SCAN", "program": "dft", "energy_above_hull_meV_per_atom": 17, "magnetic_order": "none"}, "notes_on_the_results": {"notes": ["ε∞ is 6.50 and ε₀ is 9.75, and 1/ε∞ − 1/ε₀, as a mean over directions, is 0.0514. The longitudinal polar modes that screen most lie at about 30 meV.", "Electrons, at Γ: the conductivity mass is 0.12, and α uses ⟨√m⟩² = 0.12. Summed over the polar modes, α is 0.39, and with a mean phonon of 29 meV the length √(ħ/2mω) is 33.2 Å. The polaron is bound by 11.2 meV, and its mass is 0.13.", "Holes, at Γ: the conductivity mass is 1.1, and α uses ⟨√m⟩² = 1.0, over 2 bands. Summed over the polar modes, α is 1.12, and with a mean phonon of 29 meV the length √(ħ/2mω) is 11.3 Å. The polaron is bound by 33.0 meV, and its mass is 1.4. With the band's anisotropy, the coupling adds to the polaron's mass, to first order, as α = 1.48 would in a round band. By direction and band, the masses run from about 0.15 to 17 or more, so one mass stands for them only roughly.", "Each band within 0.12 eV of an edge is calculated out to 0.4 Å⁻¹ from it, and interpolated smoothly between the calculated directions. The conductivity mass is from the carriers' mean squared speed in those bands, by Boltzmann's weights. Their kT is set to two fifths of the phonons' energy, so that a parabolic band's current would be carried at that energy.", "For the coupling and the range of masses, a band is taken as a parabola in each direction, which understates α and the polaron's mass where it flattens further out. Where it doesn't reach the phonons' energy, the parabola is fitted where it comes nearest to that, and is rough. In the coupling, a split-off band counts by its Boltzmann factor at 300 K, or is left out if it's over 0.04 eV away and flat in some direction. A polaron's mass is the conductivity mass times the factor that Feynman's whole solution gives for the ellipsoid that best fits its band.", "With so narrow a calculated gap, ε∞ and a light band's mass can be far off, and the polarons' values with them.", "The remaining notes are on the crystal's structure and ground state.", "Another structure of this formula, one from the Materials Project in space group I-4m2, lies 8 meV per atom below the crystal."]}, "run_times": {"this_property": ["r²SCAN DFPT Γ-point phonons, permittivity and Born charges with their ground state (10 atoms, 121 k-points, further k-points of its own for the field's response): 79 s on 16 vCPUs (AMD EPYC).", "r²SCAN single point with band energies (10 atoms, 49 k-points, bands at 56 k-points): 26 s on 4 vCPUs (AMD EPYC).", "Together these used 23 vCPU-minutes."]}}